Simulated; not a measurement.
{"formula": "Si2ON2", "space_group": "Cmc2_1", "property": "the thermal expansion, the Grüneisen parameter, and the volume and bulk modulus when warm", "method": {"name": "quasi-harmonic phonons, starting from the crystal as relaxed in r²SCAN", "program": "The DFT code; the learned potential PET-OMAD; the learned potential PET-MAD; the learned potential PET-OMat", "settings": {"functional": "PBEsol", "axes": false}, "run_in": "PBEsol", "by_quantity": ["bulk modulus: PBEsol, Reuss's bound at 300 K, on the crystal relaxed again in that", "Grüneisen parameter: PBEsol, quasi-harmonic to first order, at 300 K, on the crystal relaxed again in that", "heat capacity: PBEsol, quasi-harmonic to first order, at constant pressure, with the electrons' part, if any, at 300 K, on the crystal relaxed again in that", "linear thermal expansion: PBEsol, quasi-harmonic to first order, at 300 K, on the crystal relaxed again in that; a mean over directions", "mean linear thermal expansion: PBEsol, quasi-harmonic to first order, on the crystal relaxed again in that; a mean over directions"], "in_general": "Phonons at a few wavevectors are calculated with the crystal pulled and pushed, after relaxing it in the chosen functional. Grüneisen's relation gives the expansion, at the volume of 0 K. Further anharmonicity and magnetic disorder are left out. For 50 simple crystals at 300 K, PBEsol and r²SCAN were typically 5–10% off measurement, and one time in ten a quarter off (Adachi, 2009; Corruccini and Gniewek, 1961; others). The DFT code gives the forces and stresses. Our own scripts take the compliance and the phonons by finite differences, and sum over the modes. Learned potentials, on structures that they relaxed, usually guide the choice of wavevectors and swelling.", "caveats": ["Learned potentials only chose its wavevectors and screened its stability.", "This first-order formula was chosen here over the full quasi-harmonic one because it matched measured expansions better, and this crystal may have been among those compared."]}, "caution": "Some of these results are doubtful; see the notes after them.", "values": {"mean_linear_thermal_expansion_at_300_K_by_PBEsol_in_10⁻⁶/K": 1.1, "mean_linear_thermal_expansion_from_300_to_1000_K_by_PBEsol_in_10⁻⁶/K": 2.6, "mean_Grüneisen_parameter_at_300_K_by_PBEsol": 0.22, "thermal_pressure_coefficient_at_300_K_by_PBEsol_in_MPa/K": 0.42, "Reuss_bulk_modulus_at_300_K_by_PBEsol_in_GPa": "130.1 (and 125.0 at 0 K without vibrations)", "heat_capacity_at_constant_pressure_at_300_K_by_PBEsol_in_J/(K·mol_of_atoms)": 14.0, "volume_at_300_K_with_vibrations_by_PBEsol_in_Å³_per_atom": "12.07 (and 11.97 without them)", "mean_linear_thermal_expansion_at_300_K_in_the_full_quasi-harmonic_approximation_by_PBEsol_in_10⁻⁶/K": 1.1, "share_of_the_positive_part_of_the_expansion_at_300_K_that_modes_with_a_negative_Grüneisen_parameter_cancel_by_PBEsol_in_%": 41}, "structure": {"cell": {"a": 8.885, "b": 5.501, "c": 4.856}, "sites": [["Si", "8b", 0.1768, 0.1506, 0], ["O", "4a", 0, 0.2108, 0.0513], ["N", "8b", 0.2183, 0.1241, 0.6552]], "relaxed_in": "r²SCAN", "starting_structure": "a measured one from the Crystallography Open Database"}, "notes_on_the_results": {"notes": ["Thermal expansion, quasi-harmonic to first order, in the DFT code with PBEsol, after relaxing the crystal again in that method, to 11.97 Å³ per atom. The phonons are frozen waves at 2 special wavevectors, in supercells of up to 40 atoms, with the crystal pulled and pushed by up to 0.8%. As a check, a set that samples the zone more coarsely (2 special wavevectors, in supercells of up to 20 atoms) gives a mean coefficient of 1.0 × 10⁻⁶/K and a mean Grüneisen parameter of 0.20. Both sets were chosen by the learned potentials PET-OMAD and PET-MAD, which give 0.8 and 0.9 × 10⁻⁶/K for the mean coefficient, on structures that the potentials relaxed and DFT didn't.", "At 300 K the mean linear coefficient is 1.1 × 10⁻⁶/K. The mean coefficient is −0.3 at 100 K, 0.2 at 200 K, 1.8 at 400 K, 2.3 at 500 K, 2.9 at 700 K, 3.4 at 1000 K and 3.5 at 1300 K, and averages 2.6 from 300 to 1000 K. The modes and the stiffness are kept as at 0 K, so a real crystal's coefficient usually rises further when hot.", "At 300 K the coefficient is the mean Grüneisen parameter, 0.22, times the heat capacity, 1.93 J/(K cm³), over three times the bulk modulus, 130.0 GPa by Reuss's bound, all at the volume that zero-point motion gives at 0 K. The first two multiply to the thermal pressure coefficient, by which the pressure rises at fixed volume: 0.42 MPa/K. The full quasi-harmonic approximation, which lets the crystal soften as it swells and here, as a simplification, takes each frequency as a straight line in the strain, gives 1.1 × 10⁻⁶/K, and in insulators tends to overshoot.", "The lowest third of the modes, at 251 cm⁻¹ on average and with 38% of their kinetic energy on Si, have a Grüneisen parameter of −0.11, and add −0.3 × 10⁻⁶/K to the mean coefficient. For the middle third (543 cm⁻¹, 61% on Si) those are 0.45 and 0.8, and for the highest (968 cm⁻¹, 63% on N) 0.91 and 0.6. In the coarser set of wavevectors the parameters differ from these by up to 0.06, and the frequencies by up to 4%.", "Modes with a negative Grüneisen parameter, which stiffen as the crystal swells, take 0.8 × 10⁻⁶/K from the mean coefficient, which is 41% of what the rest adds. In the coarser set that share is 42%. They lie at 190 cm⁻¹ on average, with 39% of their kinetic energy on Si.", "Zero-point motion changes the static crystal's volume by +0.75%, and warming to 300 K by a further +0.01%, which makes 12.07 Å³ per atom. That takes the bulk modulus from the static crystal's 125.0 GPa to 130.1. The heat capacity at 300 K is 14.0 J/(K·mol of atoms) at constant volume, and 14.0 at constant pressure.", "The calculated modes' frequencies follow, in cm⁻¹ at the volume of 0 K, with each one's Grüneisen parameter under an even pressure in brackets. At q = (0, 1/2, 1/4), which stands for 50.0% of the zone: 170 (−0.10), 174 (0.12), 196 (−0.44), 224 (−0.11), 246 (−0.42), 262 (0.43), 275 (−0.04), 304 (0.11), 356 (−0.38), 380 (0.23), 404 (0.00), 408 (0.17), 436 (0.47), 448 (0.19), 502 (0.72), 543 (0.57), 592 (0.90), 641 (0.67), 700 (1.08), 730 (0.81), 883 (1.03), 885 (1.03), 900 (1.03), 928 (0.98), 946 (0.97), 956 (0.88), 981 (0.85), 1038 (0.61), 1062 (0.77), 1108 (0.53). At q = (1/2, 0, 1/4), which stands for 50.0% of the zone: 127 (−1.53), 149 (−0.87), 171 (−0.58), 206 (−0.42), 245 (−0.48), 265 (1.11), 269 (0.66), 315 (0.67), 330 (0.34), 368 (0.22), 373 (−0.08), 391 (−0.15), 431 (0.11), 440 (0.44), 501 (0.32), 603 (0.69), 651 (0.67), 655 (0.66), 693 (0.88), 708 (0.91), 889 (1.04), 894 (1.08), 900 (1.07), 903 (1.11), 937 (0.92), 953 (0.87), 990 (0.80), 1010 (0.78), 1047 (0.60), 1145 (0.51). Here q is in the reciprocal axes of the conventional cell.", "In DFT the crystal is stable at the wavevectors that were calculated, near the volume that zero-point motion gives it, and hasn't been tested elsewhere. It is stable throughout the zone in the learned potentials PET-OMAD, PET-MAD and PET-OMat, on structures that the potentials relaxed and DFT didn't. Left out are defects, melting and other changes of phase, and any anharmonicity beyond the modes' shift with strain."]}, "run_times": {"this_calculation": ["PBEsol single point, 148 runs: from 4 s (10 atoms, 72 k-points) to 27 s (40 atoms, 24 k-points) on 4 vCPUs (AMD EPYC), summing to 31 min.", "PBEsol relaxation (10 atoms, 72 k-points, 6 steps): 5 s on 4 vCPUs (AMD EPYC).", "The learned potential PET-OMAD, relaxation, and quasi-harmonic phonons in supercells (10-atom unit cell): 52 s on 4 vCPUs (AMD EPYC).", "The learned potential PET-MAD, relaxation, and quasi-harmonic phonons in supercells (10-atom unit cell): 75 s on 4 vCPUs (AMD EPYC).", "The learned potential PET-OMat, relaxation, and quasi-harmonic phonons in supercells (10-atom unit cell): 51 s on 4 vCPUs (AMD EPYC).", "Together these used 2.2 vCPU-hours."]}}